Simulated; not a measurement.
{"formula": "SrPtBi", "space_group": "P-6m2", "property": "optical response and colour of a metal", "method": {"name": "r²SCAN+rVV10", "program": "dft", "known_error": "In our tests on 21 metals, its reflectance near 633 nm missed the measured one by 4 percentage points in the median, but by 19 to 28 in copper, TiN and AuAl₂, and in an earlier test by 38 in VN."}, "notes": ["The spectrum is that of independent particles, without local fields or spin–orbit coupling. The free electrons' damping isn't calculated, but taken as 0.1 eV. The transitions between bands are smeared by 0.1 eV, and their lifetimes, which would smooth peaks and dips, are left out.", "A reflectance is a flat surface's at normal incidence, and the colour is that of its mirror reflection in daylight. They and ε are means over polarisations. The film is free-standing and has that mean ε, and the sunlight is AM1.5G. The sphere is far smaller than the wavelength, and a value for a range is a mean over photon energy. The dip is the lowest clear local minimum from 390 to 750 nm, and its place is only rough.", "The lowest plasmon is taken as the first energy at which ε₁ rises through zero with an ε₂ under 2, or under 5 if that zero is sharp. The strongest peak of energy loss can lie far higher. Over 8 eV ε₁ often grazes zero, so the plasmon can be many eV wide, and another zero could have counted. Its energy hasn't been tested against measurement."], "caution": "The crystal's structure or ground state is in some doubt; see the notes after the results.", "values": {"unscreened_plasma_energy_of_free_electrons_eV": 4.38, "least_unscreened_plasma_energy_over_polarisations_eV": 4.14, "polarisation_of_plasmon_and_onset": "none, as they are those of the mean ε", "lowest_plasmon_eV": 11.19, "interband_onset_eV": null, "reflectance_percent": {"450 nm": 45, "550 nm": 37, "633 nm": 32, "650 nm": 32}, "permittivity_at_633_nm": {"ε1": 3.5, "ε2": 7.2}, "dip_in_reflectance": {"wavelength_nm": 640, "reflectance_percent": 32}, "interband_ε2": {"0.5 eV": 2.7, "0.75 eV": 2.3, "1 eV": 6.4, "1.25 eV": 18, "1.5 eV": 20, "2 eV": 7.3, "3 eV": 13, "5 eV": 5.0}, "colour_CIELAB": {"L*": 67, "a*": -1, "b*": -10, "C*": 10}, "sunlight_absorbed_by_an_opaque_piece_percent": 51, "daylight_through_a_10_nm_film_percent": 43, "width_of_hyperbolic_range_eV": 0.0, "absorption_of_a_small_sphere_in_water_um2_per_um3": {"400 to 700 nm": 15, "700 to 1350 nm": 11}, "mean_interband_ε2_from_800_to_2500_nm": 11}, "structure": {"cell": {"a": 4.695, "c": 4.325}, "sites": [["Sr", "1a", 0, 0, 0], ["Pt", "1d", "1/3", "2/3", 0.5], ["Bi", "1f", "2/3", "1/3", 0.5]], "relaxed_in": "r²SCAN+rVV10", "starting_structure": "a calculated one, made by putting other elements into a structure from the Materials Project or the Crystallography Open Database and relaxing it with the learned potential PET-OMat"}, "ground_state": {"method": "r²SCAN+rVV10", "program": "dft", "energy_above_hull_meV_per_atom": 42, "magnetic_order": "none"}, "notes_on_the_results": {"notes": ["The free electrons' plasma energy is 4.38 eV (4.5 across c and 4.1 along c). The mean ε₁ first rises through zero at 0.96 eV, but with an ε₂ of 7.9 that is too damped to count as a plasmon. The lowest zero that is sharp, or has little loss, is the plasmon at 11.19 eV. By axis, the lowest plasmons are: none under 8 eV (a zero at 0.88 eV is too damped) across c and 1.44 eV along c.", "Up to 8 eV, the mean ε₂ of the transitions between bands has local peaks of 29 at 1.4 eV, 13 at 2.7 eV and 7.1 at 6.8 eV. It is already over 1 at 0.3 eV, the lowest energy that is looked at, so no onset is given. A clear window, in which it stays under 1 just above the plasmon, is looked for only where the plasmon lies under 5 eV.", "At 633 nm, by axis, ε is 2.4 + 10i across c and 5.7 + 1.3i along c. Depending on the polarisation, it reflects 39% across c and 17% along c, a contrast of 21 points by the unrounded values.", "Between 0.5 and 5 eV, a small sphere of it in water absorbs with its most prominent peak at 1.23 eV, where its cross-section for each volume is 35 μm² per μm³ and ε is −3.5 + 1.3i for the polarisation that absorbs most. By 5 eV that cross-section has risen further, to 61. The sphere's plasmon needs ε₁ near −3.5 and a small ε₂.", "From 4.29 eV to 5.53 eV, ε₁ is negative for one polarisation and positive for another, and that is the widest of several such stretches. But to count as hyperbolic it has to be larger in size than ε₂ in both, and no such range is 0.05 eV wide. Within that stretch it comes nearest at 4.92 eV, where ε is −1.1 + 6.4i across c and 2.4 + 2.9i along c.", "The remaining notes are on the crystal's structure and ground state.", "The crystal lies 42 meV per atom above another structure of this formula, one from Alexandria in space group Pnma."]}, "run_times": {"this_property": ["r²SCAN+rVV10 single point with independent-particle optics (3 atoms, 810 k-points, 56 bands, k·p interpolation between the k-points): 58 s on 4 vCPUs (Intel Xeon)."]}}